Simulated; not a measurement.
{"formula": "NaCdF3", "space_group": "R3c", "property": "effective masses", "method": {"name": "r²SCAN without spin–orbit coupling or phonons, as the bare bands' conductivity masses, averaged over each edge's carriers at 300 K", "program": "The DFT code and BoltzTraP2 26.3.1", "known_error": "In our tests against HSE06 with spin–orbit coupling, r²SCAN's mean masses were 8% off for the electrons of 12 semiconductors and 13% off for the holes of nine, which were mostly too light."}, "notes": ["A carrier's mass is the harmonic mean over directions.", "The distance to the next band is the least at one k-point, among the states within 0.1 eV of the edge.", "The remaining notes are on the crystal's structure and ground state.", "The gap of a halide in r²SCAN is typically 25 to 35% too narrow, by our tests."], "values": {"electron_mass_mₑ": 0.52, "electron_masses_by_direction_mₑ": {"in the ab plane": 0.53, "along c": 0.51}, "electron_density_of_states_mass_mₑ": 0.52, "effective_density_of_conduction_states_at_300_K_per_cm3": 9.3e+18, "conduction_bottom_at": "Γ", "distance_to_the_next_conduction_band_eV": 4.37, "hole_mass_mₑ": 2.4, "hole_masses_by_direction_mₑ": {"in the ab plane": 2.7, "along c": 2.0}, "hole_density_of_states_mass_mₑ": 11, "effective_density_of_valence_states_at_300_K_per_cm3": 9.2e+20, "valence_top_at": "Γ", "distance_to_the_next_valence_band_eV": 0.0}, "structure": {"cell": {"a": 5.727, "c": 14.995}, "sites": [["Na", "6a", 0, 0, 0], ["Cd", "6a", 0, 0, 0.211], ["F", "18b", 0.0444, 0.3642, 0.2764]], "relaxed_in": "r²SCAN", "starting_structure": "a calculated one from the Materials Project"}, "ground_state": {"method": "r²SCAN", "program": "dft", "energy_above_hull_meV_per_atom": 20, "magnetic_order": "none"}, "notes_on_the_results": {"notes": ["Two bands meet at the valence top, to within 5 meV."]}, "run_times": {"this_property": ["r²SCAN single point with band energies, 2 runs (10 atoms, 4×4×4 k-mesh): 10 s (bands at 1 k-point) and 11 s (bands at 44 k-points) on 4 vCPUs.", "r²SCAN single point with band energies, 4 runs (10 atoms, 4×4×4 k-mesh): from 6 s (bands at 267 k-points) to 12 s (bands at 252 k-points) on 16 vCPUs, summing to 32 s.", "BoltzTraP2, band interpolation and Boltzmann transport (10 atoms, 3 bands, 535 irreducible k-points): 4 s on 4 vCPUs (AMD EPYC).", "Together these used 10 vCPU-minutes."]}}